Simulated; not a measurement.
{"formula": "Ba2Pt6GeB", "space_group": "R-3m", "property": "relaxed structure and formation energy", "method": {"name": "r²SCAN", "program": "our DFT code", "known_error": "On alloys and other crystals with few anions or none in our tests, it missed measured formation enthalpies by 0.05 eV per atom and volumes by 1.5% on average. Its competing phases and elements may have used any of our builds. Put on one zero, their energies agreed within 0.13 meV per atom in nine of ten, but about one magnetic run in fifty ended in another state."}, "notes": ["A learned potential took the relaxation's first steps, and DFT finished it. No distortion of lower symmetry was looked for, except any that an order of spins or orbitals brings, so the crystal may be unstable against one.", "The values with spin–orbit coupling rest on a further run, with no atom moved. All the others leave it out. In our tests on six compounds, our DFT code and VASP differed by 0.01 eV per atom on average in the coupling's effect on the formation energy.", "The hull is built from a list of measured and predicted phases of these elements, in the same method. Most of those were relaxed by a learned potential and then loosely by DFT, which in a few left the potential's cell as it was.", "In our tests the cohesive energies of 22 transition metals missed by 0.4 eV per atom on average, and a compound carries its elements' errors in proportion.", "The states at the Fermi level are averaged over about 0.1 eV.", "Our list of phases has no other structure of this formula, so none was compared."], "values": {"formation_energy_eV_per_atom": -0.716, "energy_above_hull_meV_per_atom": 23, "cohesive_energy_eV_per_atom": 5.54, "band_gap_eV": 0.0, "states_at_fermi_level_per_eV_per_atom": 0.24, "unenhanced_sommerfeld_coefficient_mJ_per_K2_per_mol_of_atoms": 0.56, "density_g_per_cm3": 13.09, "volume_Å3_per_atom": 19.39, "magnetic_order": "none", "formation_energy_with_spin_orbit_eV_per_atom": -0.672, "band_gap_with_spin_orbit_eV": 0.0, "states_at_fermi_level_with_spin_orbit_per_eV_per_atom": 0.25, "dimensions_of_bonding": 3, "is_polar": false, "nearest_neighbours_Å": {"Pt–B": 2.17, "Pt–Ge": 2.57, "Ba–Pt": 3.25}, "neighbours": {"Ba": "12 Pt (6 at 3.25, 3 at 3.46 and 3 at 3.57 Å), 3 Ge at 3.61 Å, 3 Ba at 3.91 Å and 1 B at 3.91 Å [3 more B at 4.12 Å]", "Pt": "1 B at 2.17 Å, 1 Ge at 2.57 Å, 4 Pt (2 at 2.75 and 2 at 2.81 Å) and 4 Ba (2 at 3.25, 1 at 3.46 and 1 at 3.57 Å) [2 more Pt at 3.31 Å]", "Ge": "6 Pt at 2.57 Å and 6 Ba at 3.61 Å [icosahedron]", "B": "6 Pt at 2.17 Å [BPt₆ octahedron, angles 81 to 99°]"}, "lowest_mixture_of_other_formulas": [{"formula": "BaPt4B", "space_group": "Pnma", "share_of_atoms": 0.6, "formation_energy_eV_per_atom": -0.655, "structure_is_by_analogy": true}, {"formula": "BaPt3Ge", "space_group": "P4mm", "share_of_atoms": 0.25, "formation_energy_eV_per_atom": -0.77, "structure_is_from": "our own calculations"}, {"formula": "BaPtGe", "space_group": "P2_13", "share_of_atoms": 0.15, "formation_energy_eV_per_atom": -1.021, "structure_is_from": "the Materials Project"}], "energy_above_that_mixture_meV_per_atom": 23}, "structure": {"cell": {"a": 6.068, "c": 18.249}, "sites": [["Ba", "6c", 0, 0, 0.2856], ["Pt", "18h", 0.1513, 0.8487, 0.1104], ["Ge", "3a", 0, 0, 0], ["B", "3b", 0, 0, 0.5]], "relaxed_in": "r²SCAN", "before_relaxation": {"source": "a calculated one from the Alexandria database", "space_group": "R-3m", "cell": {"a": 6.099, "c": 18.557}, "sites": [["Ba", "6c", 0, 0, 0.2852], ["Pt", "18h", 0.1523, 0.8477, 0.1101], ["Ge", "3a", 0, 0, 0], ["B", "3b", 0, 0, 0.5]]}}, "notes_on_the_results": {"notes": ["The formation energy is relative to bcc Ba, fcc Pt, diamond Ge and α-rhombohedral B.", "No lower state came from starting with parallel spins."]}, "run_times": {"relaxation_and_ground_state": ["The learned potential PET-MAD, first guess at the structure, which DFT may not use (10 atoms): 16 s on 4 vCPUs (AMD EPYC).", "Our DFT code, r²SCAN single point, 5 runs (10 atoms): from 10 s (196 k-points, light settings) to 18 s (196 k-points, spin-polarised, light settings) on 4 vCPUs (AMD EPYC), summing to 74 s.", "Our DFT code, r²SCAN relaxation, 2 runs (10 atoms): 10 s (6×6×6 k-mesh, 7 steps) and 15 s (448 k-points, 5 steps) on 16 vCPUs (AMD EPYC).", "Our DFT code, r²SCAN single point with band energies (10 atoms, 245 k-points, bands at 162 k-points): 15 s on 16 vCPUs (AMD EPYC).", "Our DFT code, r²SCAN single point with density of states (10 atoms, 100 k-points, 800-point k-mesh for the density of states): 19 s on 4 vCPUs (AMD EPYC).", "Our DFT code, r²SCAN+SOC single point with density of states (10 atoms, 100 k-points, 800-point k-mesh for the density of states): 25 s on 16 vCPUs (AMD EPYC).", "Together these used 25 vCPU-minutes."]}}